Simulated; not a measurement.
{"formula": "C24H20BCs", "space_group": "I-42m", "property": "electronic permittivity and Born charges", "method": {"name": "HSE06 perturbation theory, with the ions held, on the structure from r²SCAN+rVV10", "program": "dft", "known_error": "In our tests of HSE06 on 19 crystals without moments, the electronic permittivity was typically 2% from the measured one, and at worst 35% too low."}, "notes": ["The indices and the reflectance, at normal incidence, hold well below the gap and above the vibrations, and the polarisability is by Clausius and Mossotti's relation. A single permittivity is a mean over directions, and the single index and the reflectance follow from the mean electronic permittivity. The principal indices are listed lowest first, and the birefringence is their spread.", "Tensors have x along a and y in the plane of a and b, and a Born tensor is that of the atom at its site's listed position, with a row for each direction of the field. An element's sites are numbered in the structure's order.", "The structure's stability wasn't tested in HSE06.", "The remaining notes are on the crystal's structure and ground state.", "The gap in r²SCAN+rVV10 is typically 20 to 30% too narrow, by our tests."], "structure": {"cell": {"a": 11.036, "c": 8.295}, "sites": [["Cs", "2a", 0, 0, 0], ["B", "2b", 0, 0, 0.5], ["C", "8i", 0.0829, 0.0829, 0.3785], ["C", "8i", 0.2116, 0.2116, 0.1347], ["C", "16j", 0.0408, 0.1933, 0.3154], ["C", "16j", 0.1032, 0.2568, 0.1963], ["H", "8i", 0.2408, 0.2408, 0.5393], ["H", "16j", 0.0447, 0.2295, 0.6418], ["H", "16j", 0.0662, 0.341, 0.1496]], "relaxed_in": "r²SCAN+rVV10", "starting_structure": "a measured one from the Crystallography Open Database"}, "values": {"electronic_permittivity": 2.64, "refractive_index": 1.63, "principal_refractive_indices": [1.616, 1.631, 1.631], "birefringence": 0.015, "reflectance_below_the_gap": 0.057, "electronic_polarisability_Å3_per_formula_unit": 42.7, "electronic_permittivity_tensor": [[2.66, 0, 0], [0, 2.66, 0], [0, 0, 2.61]], "born_charges_e": [{"site": "Cs", "mean": 1.07, "tensor": [[0.86, 0, 0], [0, 0.86, 0], [0, 0, 1.47]]}, {"site": "B", "mean": 0.74, "tensor": [[0.51, 0, 0], [0, 0.51, 0], [0, 0, 1.2]]}, {"site": "C1", "mean": -0.22, "tensor": [[-0.18, 0.19, -0.21], [0.19, -0.18, -0.21], [-0.22, -0.22, -0.3]]}, {"site": "C2", "mean": -0.18, "tensor": [[-0.18, -0.04, -0.11], [-0.04, -0.18, -0.11], [-0.04, -0.04, -0.16]]}, {"site": "C3", "mean": -0.13, "tensor": [[0.04, -0.28, -0.06], [-0.17, -0.18, 0.04], [-0.09, 0.05, -0.27]]}, {"site": "C4", "mean": -0.07, "tensor": [[-0.06, -0.09, -0.06], [-0.09, -0.02, -0.11], [-0.06, -0.12, -0.12]]}, {"site": "H1", "mean": 0.1, "tensor": [[0.08, 0.04, -0.06], [0.04, 0.08, -0.06], [-0.02, -0.02, 0.12]]}, {"site": "H2", "mean": 0.07, "tensor": [[0.01, -0.04, 0.07], [-0.02, 0.06, 0.03], [0.09, 0.05, 0.15]]}, {"site": "H3", "mean": 0.05, "tensor": [[0.14, 0.09, 0.01], [0.12, -0.06, 0.13], [0, 0.13, 0.08]]}]}, "ground_state": {"method": "r²SCAN+rVV10", "program": "dft", "energy_above_hull_meV_per_atom": 133, "magnetic_order": "none"}, "notes_on_the_results": {"notes": ["The remaining notes are on the crystal's structure and ground state.", "Its volume ends 6% smaller than in the measured structure from which it began. The calculation leaves out thermal and zero-point expansion."]}, "run_times": {"this_property": ["HSE06 single point (46 atoms, 2×2×2 k-mesh): 19 s on 16 vCPUs (Intel Xeon).", "HSE06 DFPT permittivity and Born charges with their ground state (46 atoms, 2×2×2 k-mesh, further k-points of its own for the field's response): 34 s on 32 vCPUs (Intel Xeon).", "Together these used 23 vCPU-minutes."]}}